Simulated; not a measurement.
{"formula": "MgSO4", "space_group": "Pnma", "property": "point defect", "of": {"defect": "V on Mg's site"}, "method": {"name": "HSE06 supercell at one k-point, with the atoms held where r²SCAN left them after a search in PBEsol, and corrected for its size", "program": "VASP 6.6.1, with our DFT code for the band gap and the permittivities, and pydefect 0.10.1 for the correction", "known_error": "Twelve levels of V to Ni in five semiconductors, none an oxide or halide, lay 0.2 eV too near the valence band on average and up to 0.75."}, "notes": ["Charges from +3 to −1 were calculated, in a supercell of 96 atoms whose images lie 10.9 Å apart. There, at one mean-value k-point, away from Γ, VASP relaxed 28 defect structures with PBEsol, and then, with r²SCAN, the best at each charge that the defect held. A relaxation stops, often at its first step in the second functional, once it is predicted to gain under 4 meV more in the first or 8 meV in the second, and that gain is counted. One that runs out of steps may have up to 50 meV left. The size correction (after Kumagai and Oba) uses a static permittivity of 6.6 to 9.5 by axis.", "VASP then ran HSE06 on five of the defect's structures and on the perfect cell, with the atoms held. Those are the states that were stable in r²SCAN or might become so, with any other spin that lay lowest in PBEsol but that neither of the two could hold, and the hybrid hasn't tested any other charge. The valence-band top is the perfect cell's highest level, moved by r²SCAN's step from its k-point to the true top, and the gap of 7.8 eV is HSE06's by our DFT code.", "Where V has a partly filled d or f shell, its levels are less sure, since its structures and spins come from semilocal functionals, and a hybrid too can misplace such a shell.", "Only the nearest neighbours are listed, so longer bonds may be left out.", "The remaining notes are on the crystal's structure and ground state.", "The gap in r²SCAN is typically 20 to 30% too narrow, by our tests."], "caution": "Some of these results are doubtful; see the notes after them.", "structure": {"cell": {"a": 8.611, "b": 6.66, "c": 4.756}, "sites": [["Mg", "4a", 0, 0, 0], ["S", "4c", 0.1788, 0.25, 0.476], ["O", "4c", 0.1244, 0.25, 0.7728], ["O", "4c", 0.3529, 0.25, 0.4613], ["O", "8d", 0.1249, 0.0674, 0.3367]], "relaxed_in": "r²SCAN", "starting_structure": "a measured one from the Crystallography Open Database"}, "values": {"host_band_gap_eV": 7.84, "stable_charges": [2, 1, 0, -1], "transition_levels": [{"charges": "+2/+1", "above_valence_band_eV": 0.75, "below_conduction_band_eV": 7.09}, {"charges": "+1/0", "above_valence_band_eV": 3.21, "below_conduction_band_eV": 4.63}, {"charges": "0/-1", "above_valence_band_eV": 7.61, "below_conduction_band_eV": 0.23}]}, "ground_state": {"method": "r²SCAN", "program": "our DFT code", "energy_above_hull_meV_per_atom": 5, "magnetic_order": "none"}, "notes_on_the_results": {"notes": ["As the Fermi level rises through the gap, the defect's charge goes from +2 to +1, then 0, then −1. (+2/+1) lies 0.75 eV above the valence-band top and 7.09 eV below the conduction-band bottom. (+1/0) lies 3.21 eV above the valence-band top and 4.63 eV below the conduction-band bottom. (0/−1) lies 7.61 eV above the valence-band top and 0.23 eV below the conduction-band bottom.", "Counting from the valence-band top, the study from r²SCAN's energies, in the same gap, has (+3/+2) at 0.11 eV; (+2/+1) at 1.33 eV; (+1/0) at 3.40 eV; (0/−1) at 7.53 eV.", "At a charge of +2, with one unpaired electron and 89% of the atoms' spin on one V, it has 6 O at 1.87 to 2.04 Å, where Mg had 6 O at 1.98 to 2.26 Å. At a charge of +1, with two unpaired electrons and 97% of the atoms' spin on one V, it has 6 O at 1.95 to 2.15 Å, where Mg had 6 O at 1.98 to 2.26 Å. At a charge of 0, with three unpaired electrons and 98% of the atoms' spin on one V, it has 6 O at 2.07 to 2.25 Å, where Mg had 6 O at 1.98 to 2.26 Å. At a charge of −1, with four unpaired electrons and 96% of the atoms' spin on one V, it has 6 O at 2.13 to 2.54 Å, where Mg had 6 O at 1.98 to 2.26 Å.", "In the study in r²SCAN, the last electron at a charge of −1 is bound hardly more deeply, if at all, than one that traps itself in the perfect crystal, which gains 2.07 eV with its self-interaction avoided. So it may belong or pass to the host, and that charge may not be stable. HSE06 often makes so wide a gap too narrow, by a few tenths of an eV or, in the widest, by over 2 eV, so levels may lie further from one edge or both than is given, and one just inside the true gap may be missed.", "The remaining notes are on the crystal's structure and ground state.", "The crystal lies 5 meV per atom above another structure of this formula, a measured one (COD 2300128) in space group Cmcm."]}, "run_times": {"this_property": ["Our DFT code, r²SCAN single point (24 atoms, 36 k-points): 7 s on 4 vCPUs (Intel Xeon).", "Our DFT code, HSE06 single point with band energies (24 atoms, 24 k-points, bands at 2 k-points): 49 s on 16 vCPUs (Intel Xeon).", "Our DFT code, r²SCAN single point with band energies (24 atoms, 90 k-points, bands at 4 k-points): 18 s on 4 vCPUs (Intel Xeon).", "Our DFT code, r²SCAN DFPT Γ-point phonons, permittivity and Born charges with their ground state (24 atoms, 36 k-points, further k-points of its own for the field's response): 1.9 min on 4 vCPUs (Intel Xeon 6975P-C).", "pydefect, finite-size charge corrections, 31 runs: 1 to 3 s each on 4 vCPUs (AMD EPYC), summing to 69 s.", "Its runs, timed or not, include those on the perfect crystal, and the semilocal search for the defect's structures."]}}